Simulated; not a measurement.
{"formula": "Sr3Ga3Al8", "space_group": "Immm", "property": "orbital make-up of the electronic states", "method": {"name": "r²SCAN, with Löwdin's projections of the states", "program": "our DFT code", "known_error": "In our tests on 61 crystals, our DFT code and VASP agreed within 0.05 eV on a centre and 1 point on a share nine times in ten, but another choice of orbitals often changes a share by 10 to 60% of itself, and typically moves a centre by 0.1 eV, or by 0.3 for an early metal's d and 0.7 for a metal's p."}, "notes": ["Our DFT code projects the states on free atoms' orbitals, made orthogonal by Löwdin's method, and our own script averages over energy, so counts and shares are approximate.", "A shell's centre is the mean energy of the middle 80% of its filled states, over all its element's atoms, and its marks are the means around their 10% and 90% points. Its count includes its share of the bonds, so a formally empty shell has one too.", "Energies are from the Fermi level, and states are counted down to −17 eV. A shell may have gaps between its marks, so its centre is a mean and needn't be a level. Weight in a distant band can pull a mark far out, and the centre too.", "Densities of states are of both spins, and are converged to about 5%, except beside narrow peaks and in dips. Those at the Fermi level are averaged over about 0.1 eV, so beside a steep edge they take in its tail.", "The rest of the states lies in shells that aren't named, such as most elements' outer s, or in no orbital, as between the atoms. Most metals' empty p shells aren't projected on, so their neighbours' counts and shares take in part of that weight.", "The empty d shell of Sr is projected on for the shares, and not for the counts.", "The d shell of Sr is wide enough to take in part of the neighbours' states, so its weight at the Fermi level can be too high."], "values": {"filled_shells": {"Ga 4s": {"electrons_per_atom": 1.3, "centre_eV": -5.77, "lower_mark_eV": -8.9, "upper_mark_eV": -1.1}, "Ga 4p": {"electrons_per_atom": 2.2, "centre_eV": -2.99, "lower_mark_eV": -7.1, "upper_mark_eV": -0.7}, "Al 3p": {"electrons_per_atom": 2.3, "centre_eV": -2.96, "lower_mark_eV": -7.0, "upper_mark_eV": -0.7}}, "states_at_the_fermi_level_per_eV_per_atom": 0.34, "mean_states_per_eV_per_atom_in_ranges_from_the_fermi_level": {"−1.5 to 0 eV": 0.41, "−0.3 to 0 eV": 0.37, "0 to 0.3 eV": 0.35, "0 to 1.5 eV": 0.36}, "shares_at_the_fermi_level_percent": {"Al 3p": 43, "Sr 4d": 23, "Ga 4p": 14, "Ga 4s": 7, "the rest": 12}, "states_at_the_fermi_level_per_eV_per_atom_of_its_element": {"Sr 4d": 0.37, "Ga 4s": 0.12, "Ga 4p": 0.22, "Al 3p": 0.26}}, "structure": {"cell": {"a": 4.514, "b": 10.47, "c": 12.949}, "sites": [["Sr", "2a", 0, 0, 0], ["Sr", "4i", 0, 0, 0.3194], ["Ga", "2d", 0.5, 0, 0.5], ["Ga", "4h", 0, 0.2189, 0.5], ["Al", "8l", 0, 0.2701, 0.1432], ["Al", "8l", 0, 0.3704, 0.3373]], "relaxed_in": "r²SCAN", "starting_structure": "a calculated one from the Alexandria database"}, "ground_state": {"method": "r²SCAN", "program": "our DFT code", "energy_above_hull_meV_per_atom": 128, "magnetic_order": "none"}, "notes_on_the_results": {"notes": ["Within 1.5 eV of the Fermi level the density of states, per eV and atom and averaged over about 0.1 eV, is highest (0.64) at the upper end of that range. Within 1.5 eV of the Fermi level it is lowest (0.25) at +0.80 eV."]}, "run_times": {"this_property": ["Our DFT code, r²SCAN single point with density of states, 2 runs (14 atoms, 9×9×9 k-mesh, 16×16×16 k-mesh for the density of states): 1.8 to 2.3 min each on 16 vCPUs (Intel Xeon).", "Of these, the runs added for the analysis of the shells (methods run: r²SCAN) used 29 vCPU-minutes.", "Of these, the runs added for the analysis of the Fermi level (methods run: r²SCAN) used 37 vCPU-minutes.", "A calculation may also rest on runs that weren't added for it."]}}